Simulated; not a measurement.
{"formula": "Sr2Al2SiO7", "space_group": "P2_1", "property": "large polarons", "method": {"name": "r²SCAN, by Fröhlich's model and Feynman's solution of it, from the band masses, the Born charges and the vibrations at Γ", "program": "dft", "known_error": "In our tests on six simple semiconductors and halides, the electrons' coupling lay within 20% of the value that follows from measurements in five (listed by Devreese, arXiv:cond-mat/0004497) and was half of it in CuCl (whose measured phonon we took from memory), and holes, edges of d or f bands and compounds of Pb, Bi or Po weren't tested."}, "notes": ["Masses are in electron masses, at the polar phonons' energy from each band edge, and α is the Fröhlich coupling. The model leaves out short-range forces, which can trap a carrier whatever its α.", "Here k is in the reciprocal vectors of the cell that is given.", "The remaining notes are on the crystal's structure and ground state.", "The gap in r²SCAN is typically 20 to 30% too narrow, by our tests."], "structure": {"cell": {"a": 5.268, "b": 7.836, "c": 7.846, "beta": 89.62}, "sites": [["Sr", "2a", 0.0042, 0, 0.0976], ["Sr", "2a", 0.0164, 0.6779, 0.4224], ["Al", "2a", 0.4669, 0.4763, 0.6074], ["Al", "2a", 0.499, 0.3344, 0.2466], ["Si", "2a", 0.4571, 0.1924, 0.8915], ["O", "2a", 0.2077, 0.9774, 0.388], ["O", "2a", 0.2392, 0.6932, 0.1045], ["O", "2a", 0.3141, 0.6655, 0.6788], ["O", "2a", 0.3186, 0.42, 0.4139], ["O", "2a", 0.3196, 0.2529, 0.0718], ["O", "2a", 0.3274, 0.0066, 0.8467], ["O", "2a", 0.3386, 0.3222, 0.7499]], "relaxed_in": "r²SCAN", "starting_structure": "a calculated one from the Materials Project"}, "values": {"electron_frohlich_coupling": 2.39, "electron_polaron_binding_meV": 146, "electron_polaron_mass_m_e": 0.71, "hole_frohlich_coupling": 9.22, "hole_polaron_binding_meV": null, "hole_polaron_mass_m_e": null, "mean_longitudinal_polar_phonon_meV": 59}, "ground_state": {"method": "r²SCAN", "program": "dft", "energy_above_hull_meV_per_atom": 0, "magnetic_order": "none"}, "notes_on_the_results": {"notes": ["ε∞ is 2.79 and ε₀ is 7.58, and 1/ε∞ − 1/ε₀, as a mean over directions, is 0.225. The longitudinal polar modes that screen most lie between 25 and 126 meV. One mean stands for them only roughly.", "Electrons, at Γ: the conductivity mass is 0.44, and α uses ⟨√m⟩² = 0.44. Summed over the polar modes, α is 2.39, and with a mean phonon of 59 meV the length √(ħ/2mω) is 12.1 Å. The polaron is bound by 146 meV, and its mass is 0.71.", "Holes, at the zone-boundary point k = (0.5, 0, 0): the conductivity mass is 5.2, and α uses ⟨√m⟩² = 6.5, over 2 bands. Summed over the polar modes, α is 9.22, and with a mean phonon of 59 meV the length √(ħ/2mω) is 3.1 Å. The polaron is bound by 707 meV, and its mass is 1300. With the band's anisotropy, the coupling is taken to add to the polaron's mass as α = 11.64 would in a round band. The bands' mixing, which is left out, would make the polaron heavier. By direction and band, the masses run from about 2.7 to 48 or more, so one mass stands for them only roughly. The polaron's binding and mass count as no value, since so strongly coupled a carrier may well trap itself and hop, which a large polaron's model doesn't describe."]}, "run_times": {"this_property": ["r²SCAN DFPT Γ-point phonons, permittivity and Born charges with their ground state (24 atoms, 24 k-points, further k-points of its own for the field's response): 76 s on 16 vCPUs (AMD EPYC).", "r²SCAN single point with band energies, 2 runs (24 atoms, 24 k-points, bands at 105 k-points): 22 to 24 s each on 16 vCPUs (AMD EPYC).", "Together these used 33 vCPU-minutes."]}}